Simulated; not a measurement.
{"formula": "AgH2Cl4", "space_group": "P-1", "property": "relaxed structure and formation energy", "method": {"name": "r²SCAN+rVV10", "program": "dft", "known_error": "On molecular and organic crystals with hydrogen in our tests, none with a Hubbard U, it put 14 formation energies 0.1 eV per atom below their measured enthalpies, and made volumes 5% too small, on average. Its competing phases and elements may have used any of our builds. Put on one zero, their energies agreed within 0.13 meV per atom in nine of ten, but about one magnetic run in fifty ended in another state."}, "notes": ["A learned potential took the relaxation's first steps, and DFT finished it. No distortion of lower symmetry was looked for, except any that an order of spins or orbitals brings, so the crystal may be unstable against one.", "The hull is built from a list of measured and predicted phases of these elements, in the same method. Most of those were relaxed by a learned potential and then loosely by DFT, which in a few left the potential's cell as it was.", "In our tests the cohesive energies of 22 transition metals missed by 0.4 eV per atom on average, and a compound carries its elements' errors in proportion.", "The formation energy leaves out zero-point energy, which matters with so much hydrogen.", "A label such as Cl1 counts that element's sites, in the structure's order.", "The formation energy is relative to fcc Ag, H₂ molecules and Cl₂ molecules.", "Our list of phases has no other structure of this formula, so none was compared.", "Its gap is called direct or indirect in the zone of the magnetic cell, which is 4 times as large as the crystal's primitive cell and folds its bands.", "Without a U, the gap in r²SCAN+rVV10 of a compound with moments on an open d shell can be several times too narrow.", "r²SCAN+rVV10 can choose the wrong magnetic order, or give one to a crystal that really has none."], "caution": "Some of these results are doubtful; see the notes after them.", "values": {"formation_energy_eV_per_atom": -0.587, "energy_above_hull_meV_per_atom": 21, "cohesive_energy_eV_per_atom": 2.46, "band_gap_eV": 0.6, "gap_is_direct": false, "least_direct_gap_eV": 0.62, "density_g_per_cm3": 2.87, "volume_Å3_per_atom": 20.78, "magnetic_order": "antiferromagnetic", "kind_of_order_is_decided_in_this_method": true, "net_moment_μB_per_formula_unit": 0.0, "dimensions_of_bonding": 1, "is_polar": false, "nearest_neighbours_Å": {"H–Cl": 1.3, "Ag–Cl": 2.46}, "neighbours": {"Ag": "6 Cl (4 at 2.46 and 2 at 3.06 Å) [AgCl₆ octahedron, uneven bonds, angles 82 to 98°]", "H": "1 Cl at 1.30 Å, facing 1 Cl at 2.37 Å (Cl–H···Cl 153°)", "Cl1": "1 H at 1.30 Å and 1 Ag at 3.06 Å", "Cl2": "1 H at 2.37 Å (bonded to another atom) and 2 Ag at 2.46 Å (Ag–Cl–Ag 94°)"}, "shortest_distances_of_other_pairs_Å": {"Ag–Ag": 3.59}, "lowest_mixture_of_other_formulas": [{"formula": "HCl", "space_group": "Cmc2_1", "share_of_atoms": 0.571, "formation_energy_eV_per_atom": -0.632, "structure_is_from": "the Materials Project"}, {"formula": "Ag3Cl5", "space_group": "C2/m", "share_of_atoms": 0.381, "formation_energy_eV_per_atom": -0.621, "structure_is_by_analogy": true}, {"formula": "Cl2", "space_group": "Cmce", "share_of_atoms": 0.048, "formation_energy_eV_per_atom": -0.207, "structure_is_from": "the Materials Project"}], "energy_above_that_mixture_meV_per_atom": 21}, "structure": {"cell": {"a": 3.589, "b": 6.558, "c": 6.843, "alpha": 65.07, "beta": 86.28, "gamma": 85.17}, "sites": [["Ag", "1a", 0, 0, 0], ["H", "2i", 0.2243, 0.5707, 0.7721], ["Cl", "2i", -0.0331, 0.7333, 0.7276], ["Cl", "2i", 0.5068, 0.7687, 0.235]], "relaxed_in": "r²SCAN+rVV10", "before_relaxation": {"source": "a calculated one from the Alexandria database", "space_group": "P-1", "cell": {"a": 3.686, "b": 6.924, "c": 8.165, "alpha": 65.29, "beta": 80.06, "gamma": 84.42}, "sites": [["Ag", "1a", 0, 0, 0], ["H", "2i", 0.3078, 0.5889, 0.7697], ["Cl", "2i", 0.0696, 0.7461, 0.7244], ["Cl", "2i", 0.4679, 0.7783, 0.1908]]}}, "notes_on_the_results": {"notes": ["Through its 6 Cl, Ag shares edges with 2 Ag.", "The strongest bonds, judged by their lengths, form chains and separate HCl groups, and the shortest contact between those is H–Cl at 2.37 Å. Between atoms other than H it is Ag–Cl at 3.06 Å.", "A non-collinear magnetic order, of which none was calculated, is likely to be lower.", "In its magnetic order, a distortion shifts atoms by up to 0.03 Å, which is averaged out in the structure that is given."]}, "run_times": {"relaxation_and_ground_state": ["The learned potential PET-MAD, first guess at the structure, which DFT may not use (7 atoms): 14 s on 4 vCPUs (Intel Xeon).", "r²SCAN+rVV10 single point, 2 runs (7 atoms): 10 s (128 k-points, light settings) and 18 s (72 k-points, spin-polarised) on 4 vCPUs (Intel Xeon).", "r²SCAN+rVV10 single point, 20 runs (spin-polarised): from 3 s (7 atoms, 128 k-points, light settings) to 25 s (28 atoms, 32 k-points, light settings) on 16 vCPUs, summing to 3.1 min.", "r²SCAN+rVV10 relaxation, 7 runs (spin-polarised): from 7 s (7 atoms, 270 k-points, 2 steps) to 64 s (28 atoms, 96 k-points, 2 steps) on 16 vCPUs, summing to 3.4 min.", "r²SCAN+rVV10 single point with band energies, 2 runs (28 atoms, 96 k-points, spin-polarised): 62 s (bands at 53 k-points) and 75 s (bands at 143 k-points) on 16 vCPUs (Intel Xeon).", "Together these used 2.4 vCPU-hours."]}}